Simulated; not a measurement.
{"formula": "Cs3Ag3Sb2", "space_group": "R-3m", "property": "Bader charges", "method": {"name": "r²SCAN+rVV10, with Bader's analysis of the density", "program": "our DFT code", "known_error": "In our tests on over 100 crystals, our DFT code's and VASP's mean charges of an element differed by 0.01 e in the median, and by about 0.3 e at most, in perchlorates, where our DFT code's match a calculation with all the electrons."}, "notes": ["Sites are numbered by element in the order of the structure's list, and are given only where an element's atoms differ by 0.05 e or more.", "A Bader charge is not an oxidation state: in a salt it's usually smaller, and in an alloy it also counts how the atoms share the space.", "Our own script averages the atoms' charges, and gives any maximum of the density on a bond between two like atoms of a non-metal or metalloid to those atoms.", "The values leave out spin–orbit coupling.", "The remaining notes are on the crystal's structure and ground state.", "The gap in r²SCAN+rVV10 is typically 20 to 30% too narrow, by our tests."], "structure": {"cell": {"a": 6.603, "c": 23.015}, "sites": [["Cs", "3a", 0, 0, 0], ["Cs", "6c", 0, 0, 0.414], ["Ag", "9d", 0.5, 0, 0.5], ["Sb", "6c", 0, 0, 0.2497]], "relaxed_in": "r²SCAN+rVV10", "starting_structure": "a calculated one, made by putting other elements into a structure from the Materials Project or the Crystallography Open Database and relaxing it with the learned potential PET-OMat"}, "values": {"mean_charges_e": {"Cs": 0.72, "Ag": -0.23, "Sb": -0.74}, "charges_of_unlike_sites_e": {"Cs1": 0.75, "Cs2": 0.7}, "mean_basin_volumes_Å3": {"Cs": 38.8, "Ag": 28.7, "Sb": 43.6}}, "ground_state": {"method": "r²SCAN+rVV10", "program": "our DFT code", "energy_above_hull_meV_per_atom": 0, "magnetic_order": "none"}, "run_times": {"this_property": ["Our DFT code, r²SCAN+rVV10 single point with Bader charges (8 atoms, 196 k-points): 27 s on 4 vCPUs (Intel Xeon)."]}}